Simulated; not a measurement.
{"formula": "CsKZrCl6", "space_group": "P-31c", "property": "refractive index and optical absorption", "method": {"name": "r²SCAN+rVV10 by independent particles, moved to HSE06's gap, without excitons, local fields, phonons or spin–orbit coupling", "program": "dft", "known_error": "In our tests on 54 crystals with direct gaps over 1.2 eV, it missed the refractive index measured below the gap by 3% on average, while Abbe numbers were about a quarter too high, and absorption near the edge was often only half the measured."}, "notes": ["The onsets rest on HSE06's gap, which is too narrow in such halides, and leave out excitons, which lower a real edge and so take back part of that error. In our tests on five, that gap lay from 1.5 eV under the measured edge of absorption to 0.3 above it.", "The remaining notes are on the crystal's structure and ground state.", "The gap of a halide in r²SCAN+rVV10 is typically 25 to 35% too narrow, by our tests."], "structure": {"cell": {"a": 7.636, "c": 12.665}, "sites": [["Cs", "2b", 0, 0, 0], ["K", "2c", "1/3", "2/3", 0.25], ["Zr", "2d", "2/3", "1/3", 0.25], ["Cl", "12i", 0.061, 0.411, 0.6366]], "relaxed_in": "r²SCAN+rVV10", "starting_structure": "a calculated one from the Alexandria database"}, "values": {"refractive_index_at_long_wavelengths": 1.65, "electronic_permittivity": 2.72, "refractive_index_at_589_nm": 1.68, "birefringence_at_long_wavelengths": 0.006, "birefringence_at_589_nm": 0.006, "abbe_number": 29, "onset_of_direct_absorption_at_1_per_μm_eV": 5.21, "onset_above_band_gap_eV": 0.04, "onset_of_direct_absorption_at_10_per_μm_eV": 5.49, "direct_absorption_at_589_nm_per_μm": 0, "efficiency_of_an_ideal_solar_cell_0.5_μm_thick_by_direct_absorption_percent": 0.0}, "ground_state": {"method": "r²SCAN+rVV10", "program": "dft", "energy_above_hull_meV_per_atom": 77, "magnetic_order": "none"}, "notes_on_the_results": {"notes": ["Every transition is moved up by 0.93 eV, which makes the least direct gap 5.21 eV, as in HSE06. The band gap in HSE06 is 5.17 eV, and without phonons nothing is absorbed between the two.", "The transition across r²SCAN+rVV10's least direct gap, at Γ, is weak: its Kane energy 2|p|²/m is 0.14 eV, as a mean over polarisations (0.13 across c and 0.18 along c). That is summed over the 3 transitions within about 0.03 eV of the lowest. The first transition at that point whose mean Kane energy is 1 eV or more lies 0.40 eV higher.", "Up to 12 eV, the mean ε₂, smoothed by 0.1 eV, has 5 peaks, of which the lowest in energy and the most prominent are 6.6 at 5.8 eV, 3.9 at 8.0 eV, 5.5 at 9.0 eV and 2.3 at 10.5 eV."]}, "run_times": {"this_property": ["HSE06 single point with band energies (18 atoms, 12 k-points, bands at 4 k-points): 49 s on 16 vCPUs (Intel Xeon).", "r²SCAN+rVV10 single point with independent-particle optics (18 atoms, 48 k-points, 191 bands, k·p interpolation between the k-points): 72 s on 4 vCPUs (Intel Xeon).", "r²SCAN+rVV10 single point with independent-particle optics (18 atoms, 48 k-points, 1 k-point for the optics, 61 empty bands): 47 s on 4 vCPUs (Intel Xeon).", "Together these used 21 vCPU-minutes."]}}